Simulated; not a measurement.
{"formula": "Mn3OF5", "space_group": "P2/m", "property": "magnetic ground state among collinear orders", "method": {"name": "r²SCAN+U (U = 1.7 eV on Mn)", "program": "dft", "known_error": "On oxides and halides with a U in our tests, it told rightly whether a magnet has a net moment or is an antiferromagnet in 158 of 184, missed measured ordered moments by 0.3 μB on average, and gave an order to 10 of 11 that really have none. Its competing phases and elements may have used any of our builds. Put on one zero, their energies agreed within 0.13 meV per atom in nine of ten, but about one magnetic run in fifty ended in another state."}, "notes": ["The moments are spins alone, and a site's is that within a sphere whose radius is about 0.4 of its atom's shortest bond.", "A label such as Mn1 counts that element's sites, in the structure's order.", "In our tests on five chlorides and bromides, the gap in r²SCAN with a U was up to 1.5 eV too narrow. We have tested no fluoride, whose gap may be several eV too narrow."], "caution": "Some of these results are doubtful; see the notes after them.", "structure": {"cell": {"a": 4.879, "b": 3.158, "c": 14.548, "beta": 92.53}, "sites": [["Mn", "1a", 0, 0, 0], ["Mn", "1h", 0.5, 0.5, 0.5], ["Mn", "2m", 0.0164, 0, 0.672], ["Mn", "2n", 0.4781, 0.5, 0.825], ["O", "2m", 0.3027, 0, 0.7669], ["F", "2m", 0.2928, 0, 0.43], ["F", "2m", 0.3152, 0, 0.1083], ["F", "2n", 0.1896, 0.5, 0.2684], ["F", "2n", 0.1935, 0.5, 0.598], ["F", "2n", 0.2075, 0.5, 0.9394]], "relaxed_in": "r²SCAN+U (U = 1.7 eV on Mn)", "starting_structure": "a calculated one from the Materials Project"}, "values": {"magnetic_order": "antiferromagnetic", "kind_of_order_is_decided_in_this_method": true, "net_moment_μB_per_formula_unit": 0.0, "site_moments_μB": {"Mn1": [4.23, -4.23], "Mn2": [4.26, -4.26], "Mn3": [3.84, -3.84], "Mn4": [3.79, -3.79], "O": [0.12, -0.12], "F1": [0.07, -0.07], "F2": [0.03, -0.03]}, "list_of_orders": [{"order": "the ground state's order (spins opposed in none of the Mn1–Mn1 pairs at 3.18 Å, none of the Mn2–Mn3 pairs at 3.81 Å, all of the Mn3–Mn4 pairs at 3.85 Å, all of the Mn2–Mn3 pairs at 3.85 Å and half of the Mn1–Mn4 pairs at 3.86 Å)", "energy_meV_per_magnetic_atom": -6.5}, {"order": "spins opposed in none of the Mn1–Mn1 pairs at 3.18 Å, all of the Mn2–Mn3 pairs at 3.81 Å, all of the Mn3–Mn4 pairs at 3.85 Å, none of the Mn2–Mn3 pairs at 3.85 Å and half of the Mn1–Mn4 pairs at 3.86 Å", "energy_meV_per_magnetic_atom": -4.5}, {"order": "spins opposed in none of the Mn1–Mn1 pairs at 3.18 Å, all of the Mn2–Mn3 pairs at 3.81 Å, none of the Mn3–Mn4 pairs at 3.85 Å, all of the Mn2–Mn3 pairs at 3.85 Å and none of the Mn1–Mn4 pairs at 3.86 Å", "energy_meV_per_magnetic_atom": -1.6}, {"order": "parallel spins", "energy_meV_per_magnetic_atom": 0}, {"order": "spins opposed in all of the Mn1–Mn1 pairs at 3.18 Å, half of the Mn2–Mn3 pairs at 3.81 Å, half of the Mn3–Mn4 pairs at 3.85 Å, half of the Mn2–Mn3 pairs at 3.85 Å and half of the Mn1–Mn4 pairs at 3.86 Å", "energy_meV_per_magnetic_atom": 39}]}, "ground_state": {"method": "r²SCAN+U", "program": "dft", "energy_above_hull_meV_per_atom": 46}, "notes_on_the_results": {"notes": ["By their coarse meshes of k-points, the list's energies can be several meV off.", "Another structure of this formula, one from the Materials Project in space group C2/m, lies 24 meV per atom below the crystal.", "Spins are parallel out to 3.81 Å, and opposed in all of the Mn2–Mn3 pairs at 3.85 Å and in all of the Mn3–Mn4 pairs at 3.85 Å. The spins form alternating (101) layers, 1.4 to 1.8 Å apart.", "This is the lowest state found from 43 collinear starts. The list's distances and energies, per Mn, are from rougher runs with fewer k-points, on the structure relaxed from parallel spins. With the two compared states relaxed and with the full k-points, this state lies 7.3 meV per Mn below parallel spins. The list leaves out further states, from −0.2 up.", "The electrons with a U may settle in several states, and this is the lowest that a search found in this cell."]}}